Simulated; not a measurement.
{"formula": "CaLa4Te5", "space_group": "I4/m", "property": "band gap", "method": {"name": "HSE06, without phonons or spin–orbit coupling", "program": "dft", "known_error": "In our tests HSE06 closed several narrow gaps, of up to 0.3 eV, and an optical one of 0.75 eV. A zero can also be false where the real crystal has a lower symmetry."}, "notes": ["The calculation keeps the crystal's symmetry, so it could miss a gap that needs orbitals or charges to order, or atoms to pair."], "caution": "The crystal's structure or ground state is in some doubt; see the notes after the results.", "structure": {"cell": {"a": 10.176, "c": 6.44}, "sites": [["Ca", "2a", 0, 0, 0], ["La", "8h", 0.1962, 0.4023, 0], ["Te", "2b", 0, 0, 0.5], ["Te", "8h", 0.0993, 0.7085, 0]], "relaxed_in": "r²SCAN+rVV10", "starting_structure": "a calculated one from the Alexandria database"}, "values": {"band_gap_eV": 0.0, "band_gap_with_spin_orbit_eV": null}, "ground_state": {"method": "r²SCAN+rVV10", "program": "dft", "energy_above_hull_meV_per_atom": 20, "band_gap_eV": 0.0, "band_gap_with_spin_orbit_eV": 0.0, "magnetic_order": "none"}, "notes_on_the_results": {"notes": ["HSE06 with spin–orbit coupling wasn't run, since so plain a metal would have no gap with it either.", "The remaining notes are on the crystal's structure and ground state.", "Another structure of this formula, one from Alexandria in space group I4/mmm, lies 6 meV per atom below the crystal."]}, "run_times": {"this_property": ["HSE06 single point with band energies (10 atoms, 45 k-points, bands at 8 k-points): 17 s on 16 vCPUs (AMD EPYC)."]}}